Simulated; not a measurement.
{"formula": "Tl2Pb3I8", "space_group": "C2/m", "property": "relaxed structure and formation energy", "method": {"name": "r²SCAN+rVV10", "program": "dft"}, "notes": ["A learned potential took the relaxation's first steps, and DFT finished it. No distortion of lower symmetry was looked for, except any that an order of spins or orbitals brings, so the crystal may be unstable against one.", "The values with spin–orbit coupling rest on a further run, with no atom moved. All the others leave it out. In our tests on four compounds of Pb, formation energies lay 0.12 eV per atom below measured enthalpies on average without the coupling, and 0.03 below with it.", "The hull is built from a list of measured and predicted phases of these elements, in the same method. Most of those were relaxed by a learned potential and then loosely by DFT, which in a few left the potential's cell as it was.", "Without spin–orbit coupling, which lowers free atoms of Tl, Pb, Bi and Po, the cohesive energy is too high.", "A label such as Pb1 counts that element's sites, in the structure's order.", "The formation energy is relative to hcp Tl, fcc Pb and solid I₂.", "Our list of phases has no other structure of this formula, so none was compared.", "Without spin–orbit coupling, the gap in r²SCAN+rVV10 of a halide of Tl or Pb is typically about 10% too narrow.", "With spin–orbit coupling a gap in r²SCAN+rVV10 is usually too narrow, so it needn't be nearer the real one than the gap without."], "values": {"formation_energy_eV_per_atom": -0.693, "energy_above_hull_meV_per_atom": 41, "cohesive_energy_eV_per_atom": 2.67, "band_gap_eV": 2.65, "gap_is_direct": false, "least_direct_gap_eV": 2.8, "density_g_per_cm3": 5.74, "volume_Å3_per_atom": 45.51, "magnetic_order": "none", "formation_energy_with_spin_orbit_eV_per_atom": -0.606, "band_gap_with_spin_orbit_eV": 2.13, "least_direct_gap_with_spin_orbit_eV": 2.15, "dimensions_of_bonding": 3, "is_polar": false, "nearest_neighbours_Å": {"Pb–I": 3.14, "Tl–I": 3.46}, "neighbours": {"Tl": "6 I at 3.46 to 3.53 Å [TlI₆ trigonal prism]", "Pb1": "6 I (4 at 3.21 and 2 at 3.23 Å) [PbI₆ octahedron]", "Pb2": "6 I (2 at 3.14, 2 at 3.23 and 2 at 3.33 Å) [PbI₆ octahedron]", "I1": "3 Pb (1 at 3.23 and 2 at 3.33 Å) and 1 Tl at 3.53 Å", "I2": "2 Pb at 3.14 Å (88° apart) and 1 Tl at 3.47 Å", "I3": "2 Pb at 3.21 and 3.23 Å and 2 Tl at 3.46 and 3.48 Å"}, "lowest_mixture_of_other_formulas": [{"formula": "TlPbI3", "space_group": "Cmcm", "share_of_atoms": 0.769, "formation_energy_eV_per_atom": -0.735, "structure_is_from": "the Materials Project"}, {"formula": "PbI2", "space_group": "P6_3mc", "share_of_atoms": 0.231, "formation_energy_eV_per_atom": -0.732, "structure_is_from": "the Materials Project"}], "energy_above_that_mixture_meV_per_atom": 41}, "structure": {"cell": {"a": 17.089, "b": 9.092, "c": 7.977, "beta": 107.32}, "sites": [["Tl", "4i", 0.2524, 0, 0.8329], ["Pb", "2a", 0, 0, 0], ["Pb", "4h", 0, 0.2588, 0.5], ["I", "4i", 0.1171, 0, 0.4009], ["I", "4i", 0.3813, 0, 0.5685], ["I", "8j", 0.112, 0.2513, 0.9048]], "relaxed_in": "r²SCAN+rVV10", "before_relaxation": {"source": "a calculated one from the Alexandria database", "space_group": "C2/m", "cell": {"a": 17.382, "b": 9.402, "c": 8.164, "beta": 108.16}, "sites": [["Tl", "4i", 0.2598, 0, 0.8367], ["Pb", "2a", 0, 0, 0], ["Pb", "4h", 0, 0.2597, 0.5], ["I", "4i", 0.1123, 0, 0.4045], ["I", "4i", 0.3823, 0, 0.5611], ["I", "8j", 0.1134, 0.2402, 0.9026]]}}, "notes_on_the_results": {"notes": ["Through its 6 I, Tl shares edges with 2 Tl and 3 Pb, and corners with 7 Pb. Through its 6 I, Pb1 shares edges with 2 Tl and 4 Pb, and corners with 6 Tl. Through its 6 I, Pb2 shares edges with 2 Tl and 4 Pb, and corners with 4 Tl.", "No moments survive from a start with parallel spins.", "The band gap is indirect, from Γ to the zone-boundary point k = (1, 0, 0). The least direct gap lies at Γ. Here k is in the reciprocal axes of the conventional cell."], "on_the_method": {"known_error": "On compounds with a large volume per atom in our tests, it missed measured formation enthalpies by 0.06 eV per atom and volumes by 1.7% on average. Its competing phases and elements may have used any of our builds. Put on one zero, their energies agreed within 0.13 meV per atom in nine of ten, but about one magnetic run in fifty ended in another state."}}, "run_times": {"relaxation_and_ground_state": ["The learned potential PET-MAD, first guess at the structure, which DFT may not use (13 atoms): 10 s on 4 vCPUs (AMD EPYC).", "r²SCAN+rVV10 single point (13 atoms, 24 k-points, spin-polarised): 16 s on 16 vCPUs (Intel Xeon).", "r²SCAN+rVV10 single point (13 atoms, 12 k-points): 12 s on 4 vCPUs (Intel Xeon).", "r²SCAN+rVV10 relaxation, 2 runs (13 atoms): 16 s (72 k-points, 2 steps) and 23 s (24 k-points, 7 steps) on 16 vCPUs (Intel Xeon).", "r²SCAN+rVV10 single point with band energies, 2 runs (13 atoms, 24 k-points): 23 s (bands at 59 k-points) and 25 s (bands at 21 k-points) on 16 vCPUs (Intel Xeon).", "r²SCAN+rVV10+SOC single point with band energies, 2 runs (13 atoms, 12 k-points): 22 s (bands at 10 k-points) and 36 s (with a search for the band edges over many further k-points) on 16 vCPUs (Intel Xeon).", "Together these used 44 vCPU-minutes."]}}